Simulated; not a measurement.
{"formula": "BaSrGa4", "space_group": "Immm", "property": "relaxed structure and formation energy", "method": {"name": "r²SCAN", "program": "dft", "known_error": "On alloys and other crystals with few anions or none in our tests, it missed measured formation enthalpies by 0.05 eV per atom and volumes by 1.5% on average. Its competing phases and elements may have used any of our builds. Put on one zero, their energies agreed within 0.13 meV per atom in nine of ten, but about one magnetic run in fifty ended in another state."}, "notes": ["A learned potential took the relaxation's first steps, and DFT finished it. No distortion of lower symmetry was looked for, except any that an order of spins or orbitals brings, so the crystal may be unstable against one.", "The hull is built from a list of measured and predicted phases of these elements, in the same method. Most of those were relaxed by a learned potential and then loosely by DFT, which in a few left the potential's cell as it was.", "The states at the Fermi level are averaged over about 0.1 eV.", "The formation energy is relative to bcc Ba, fcc Sr (ferromagnetic in r²SCAN, unlike the real metal; the moments lower that metal by about 8 meV per Sr atom) and α-Ga."], "structure": {"cell": {"a": 4.36, "b": 7.569, "c": 9.95}, "sites": [["Ba", "2a", 0, 0, 0], ["Sr", "2c", 0.5, 0.5, 0], ["Ga", "8l", 0, 0.3338, 0.249]], "relaxed_in": "r²SCAN", "before_relaxation": {"source": "a calculated one from the Alexandria database", "space_group": "Immm", "cell": {"a": 4.403, "b": 7.637, "c": 10.004}, "sites": [["Ba", "2a", 0, 0, 0], ["Sr", "2c", 0.5, 0.5, 0], ["Ga", "8l", 0, 0.3336, 0.2487]]}}, "values": {"formation_energy_eV_per_atom": -0.58, "energy_above_hull_meV_per_atom": 9, "cohesive_energy_eV_per_atom": 3.11, "band_gap_eV": 0.0, "states_at_fermi_level_per_eV_per_atom": 0.42, "unenhanced_sommerfeld_coefficient_mJ_per_K2_per_mol_of_atoms": 0.99, "density_g_per_cm3": 5.1, "volume_Å3_per_atom": 27.36, "magnetic_order": "none", "dimensions_of_bonding": 3, "is_polar": false, "nearest_neighbours_Å": {"Ga–Ga": 2.52, "Sr–Ga": 3.53, "Ba–Ga": 3.54}, "neighbours": {"Ba": "12 Ga (4 at 3.54 and 8 at 3.55 Å), 2 Ba at 4.36 Å and 4 Sr at 4.37 Å", "Sr": "12 Ga (8 at 3.53 and 4 at 3.55 Å), 2 Sr at 4.36 Å and 4 Ba at 4.37 Å", "Ga": "3 Ga at 2.52 Å, 3 Sr (2 at 3.53 and 1 at 3.55 Å) and 3 Ba (1 at 3.54 and 2 at 3.55 Å)"}, "lowest_mixture_of_other_formulas": [{"formula": "BaGa2", "space_group": "P6/mmm", "share_of_atoms": 0.5, "formation_energy_eV_per_atom": -0.577, "structure_is_from": "the Materials Project"}, {"formula": "SrGa2", "space_group": "P6/mmm", "share_of_atoms": 0.5, "formation_energy_eV_per_atom": -0.602, "structure_is_from": "the Materials Project"}], "energy_above_that_mixture_meV_per_atom": 9}, "notes_on_the_results": {"notes": ["Another structure of this formula, one from the Materials Project in space group P6/mmm, lies 8 meV per atom below the crystal. That structure has a formation energy of −0.588 eV per atom and 27.1 Å³ per atom, and is listed with 6 atoms in its primitive cell. On its own mesh of k-points, that structure's gap is zero in r²SCAN.", "No moments survive from a start with parallel spins."]}, "run_times": {"relaxation_and_ground_state": ["The learned potential PET-MAD, first guess at the structure, which DFT may not use (6 atoms): 9 s on 4 vCPUs (Intel Xeon).", "r²SCAN single point, 4 runs (6 atoms): from 7 s (192 k-points, light settings) to 19 s (192 k-points, spin-polarised, light settings) on 4 vCPUs (Intel Xeon), summing to 54 s.", "r²SCAN relaxation (6 atoms, 288 k-points, 5 steps): 5 s on 16 vCPUs (AMD EPYC).", "r²SCAN single point with band energies (6 atoms, 288 k-points, bands at 228 k-points): 14 s on 16 vCPUs (Intel Xeon).", "Together these used 9.3 vCPU-minutes."]}}